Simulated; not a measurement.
{"formula": "MoPt12Cu3", "space_group": "P4/mmm", "property": "Bader charges", "method": {"name": "r²SCAN, with Bader's analysis of the density", "program": "our DFT code", "known_error": "In our tests on over 100 crystals, our DFT code's and VASP's mean charges of an element differed by 0.01 e in the median, and by about 0.3 e at most, in perchlorates, where our DFT code's match a calculation with all the electrons."}, "notes": ["Sites are numbered by element in the order of the structure's list, and are given only where an element's atoms differ by 0.05 e or more.", "A Bader charge is not an oxidation state: in a salt it's usually smaller, and in an alloy it also counts how the atoms share the space.", "Our own script averages the atoms' charges, and gives any maximum of the density on a bond between two like atoms of a non-metal or metalloid to those atoms.", "Electrons between the atoms, as in an electride, count as an atom's unless the density has a maximum there.", "The values leave out spin–orbit coupling."], "caution": "The crystal's structure or ground state is in some doubt; see the notes after the results.", "values": {"mean_charges_e": {"Mo": 1.3, "Pt": -0.23, "Cu": 0.49}, "charges_of_unlike_sites_e": {"Pt1": -0.38, "Pt2": -0.17, "Pt3": -0.18, "Pt4": -0.29, "Pt5": -0.17}, "mean_basin_volumes_Å3": {"Mo": 11.9, "Pt": 16.0, "Cu": 10.0}}, "structure": {"cell": {"a": 3.892, "c": 15.441}, "sites": [["Mo", "1a", 0, 0, 0], ["Pt", "1c", 0.5, 0.5, 0], ["Pt", "1d", 0.5, 0.5, 0.5], ["Pt", "2h", 0.5, 0.5, 0.2517], ["Pt", "4i", 0, 0.5, 0.1256], ["Pt", "4i", 0, 0.5, 0.3759], ["Cu", "1b", 0, 0, 0.5], ["Cu", "2g", 0, 0, 0.2538]], "relaxed_in": "r²SCAN", "starting_structure": "a calculated one from the Alexandria database"}, "ground_state": {"method": "r²SCAN", "program": "our DFT code", "energy_above_hull_meV_per_atom": 22, "magnetic_order": "ferromagnetic", "kind_of_order_is_decided_in_this_method": false}, "notes_on_the_results": {"notes": ["The remaining notes are on the crystal's structure and ground state.", "The magnetic order is undecided, since the lowest states are too close to rank with confidence. DFT often gives a metal weak moments that the real one lacks, so this one's may not be real."]}, "run_times": {"this_property": ["Our DFT code, r²SCAN single point with Bader charges (16 atoms, 1,152 k-points, spin-polarised): 2.4 min on 16 vCPUs (Intel Xeon)."]}}